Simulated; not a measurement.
{"material": "amorphous Ta₄₉Zr₂₉Hf₂₂ oxide", "family": "amorphous high-κ oxides", "design": {"base": "Ta", "second": "Zr", "second_percent": 29, "third": "Hf", "third_percent": 22, "fourth": null, "fourth_percent": 0, "nitrogen": 0}, "nominal_atomic_percent": {"Hf": 6.78, "O": 69.18, "Ta": 15.1, "Zr": 8.94}, "method": "One cell of this glass, which learned potentials quenched from the melt and DFT then relaxed. One cell's values scatter about the glass's. Springs kept the hot anions from pairing. So fast a quench leaves more disorder than a real glass has, and the composition may really crystallise or unmix. VASP then calculated the cells in r²SCAN+rVV10 at one k-point, without spin. A cell counts as relaxed if no force is over 0.15 eV/Å. A learned potential proposes how the ions follow a strain or a field, and directions in which it slides are pinned. That can leave one cell's modulus a fifth too high. The moduli are Voigt's averages, an upper bound. Neighbours are counted within 1.32 times the cation's usual distance to its three nearest anions, and their means are over the cations. The mean bond length averages each kind of bond's median. The formation energy is from the elements' crystals and molecules, whose runs had their own cutoff and k-meshes, with no correction. The electrons' responses are plain r²SCAN's. The spectrum is of independent electrons on a finer mesh, with the empty bands raised by HSE06's shift. Tauc's line is fitted where α is 30,000 to 200,000 per cm, and no gap is given where it ends well below the cells' lowest transitions. The index is at 633 nm, from ε∞ in a finite field, with that spectrum's dispersion.", "check_against_measurements": {"summary": "Against measurements on dense films and bulk glasses of oxides and oxynitrides, this method's mean error, and its root-mean-square error in a change, were: density 1% low and 5% (45 cases); Young's modulus 18% low and 21% (29 cases); index 1% high and 3% (34 cases); dielectric constant κ 3% low and 37% (76 cases); Tauc gap 13% low and 23% (31 cases, and 1 with no value). Over amorphous materials of all sorts, they were 1% high and 2% for 50 bond lengths, and 1% high and 13% for 53 coordination numbers. No formation energy or thermal conductivity was compared.", "properties": {"density": {"bar": "met", "least_change_taken_as_resolved": "12%"}, "Young's modulus": {"bar": "missed, with an error in a change of 21% (23% among films), against a bar of 11% and 64% for predicting no change", "least_change_taken_as_resolved": "26%"}, "refractive index": {"bar": "missed, with an error in a change of 4.1% among films, against a bar of 3.5% and 19% for predicting no change", "least_change_taken_as_resolved": "7%"}, "dielectric constant κ": {"bar": "missed, with an error in a change of 37% (45% among films), against a bar of 15% and 90% for predicting no change", "least_change_taken_as_resolved": "57%"}, "Tauc gap": {"bar": "missed, with an error in a change of 23%, against a bar of 9% and 39% for predicting no change", "least_change_taken_as_resolved": "26%"}, "mean bond length": {"bar": "missed, with an error in a change of 2.7% among films, against a bar of 2% and 22% for predicting no change", "least_change_taken_as_resolved": "4%"}, "mean coordination number": {"bar": "missed, with an error in a change of 13% (15% among films), against a bar of 10% and 69% for predicting no change", "least_change_taken_as_resolved": "17%"}}}, "atoms_in_the_cell": {"Hf": 7, "O": 72, "Ta": 16, "Zr": 9}, "density_g_per_cm3": 7.546, "youngs_modulus_gpa": 112.318, "mean_coordination": 6.219, "mean_bond_length_angstrom": 2.052, "formation_energy_ev_per_atom": -3.321, "static_dielectric_constant": 19.1, "refractive_index": 2.129, "tauc_gap_ev": 4.703, "bulk_modulus_gpa": 87.692, "shear_modulus_gpa": 43.652, "electronic_dielectric_constant": 4.362, "hse06_gap_between_levels_at_gamma_ev": 4.472, "failures": [], "structure_from_the_learned_potential": {"cubic_cell_side_angstrom": 11.058, "positions_angstrom": {"Hf": [[1.26, 1.307, 7.251], [9.713, 7.773, 1.092], [8.807, 4.747, 8.623], [2.772, 0.289, 4.531], [2.756, 9.79, 10.988], [2.882, 7.49, 7.816], [1.804, 2.276, 1.3]], "O": [[5.72, 10.561, 6.527], [2.458, 8.217, 9.715], [9.224, 9.761, 5.616], [10.146, 5.256, 6.948], [5.617, 1.413, 0.077], [8.695, 0.934, 10.706], [3.279, 7.676, 5.702], [10.298, 5.018, 3.653], [10.662, 4.712, 9.394], [3.957, 9.849, 4.181], [5.122, 6.859, 10.795], [4.563, 5.825, 8.215], [4.244, 4.523, 5.439], [1.413, 5.079, 4.587], [4.542, 8.672, 7.758], [8.674, 5.888, 1.156], [9.719, 9.883, 0.941], [9.663, 2.938, 4.858], [7.111, 1.848, 4.528], [1.215, 9.243, 1.213], [4.156, 1.733, 4.668], [6.489, 8.535, 4.193], [1.007, 10.403, 9.815], [7.252, 9.015, 7.874], [2.204, 4.657, 9.273], [9.601, 10.005, 9.315], [6.647, 10.159, 10.134], [1.797, 0.537, 2.646], [5.524, 1.05, 8.493], [5.673, 6.825, 5.81], [8.433, 3.264, 7.178], [2.309, 5.732, 6.792], [7.719, 3.265, 9.597], [10.713, 7.442, 10.504], [7.862, 6.177, 9.675], [2.579, 0.067, 6.467], [1.451, 8.79, 7.206], [9.824, 0.064, 3.275], [7.993, 0.685, 7.806], [5.91, 3.193, 6.731], [2.093, 3.143, 3.101], [3.936, 8.885, 1.27], [6.284, 6.727, 2.094], [7.459, 5.502, 7.19], [9.995, 8.382, 7.474], [0.215, 0.915, 0.822], [8.409, 6.481, 4.441], [0.943, 9.915, 4.292], [10.491, 8.267, 2.897], [7.408, 0.48, 1.939], [2.675, 1.796, 8.611], [4.069, 10.556, 9.576], [0.96, 3.339, 6.645], [0.971, 6.695, 8.595], [10.975, 1.771, 8.937], [0.176, 7.41, 5.249], [4.53, 6.256, 3.585], [8.377, 3.083, 1.827], [1.072, 1.55, 5.066], [10.924, 10.847, 7.086], [5.053, 3.281, 9.222], [6.07, 4.668, 0.294], [6.738, 4.665, 4.771], [2.217, 6.97, 3.209], [3.408, 3.14, 0.123], [2.858, 0.788, 0.261], [5.519, 3.163, 2.698], [10.749, 2.614, 2.708], [7.773, 8.323, 0.581], [0.587, 3.864, 0.571], [2.867, 5.849, 0.543], [0.116, 6.179, 1.561]], "Ta": [[5.575, 2.892, 4.547], [6.948, 6.523, 0.195], [0.042, 9.271, 5.866], [7.002, 2.31, 8.123], [6.62, 6.709, 4.006], [5.634, 10.13, 8.408], [3.097, 6.002, 4.864], [0.886, 4.866, 7.778], [10.531, 0.521, 10.161], [0.642, 3.213, 4.351], [7.859, 10.506, 0.461], [4.041, 1.594, 9.883], [0.375, 6.681, 3.55], [8.762, 9.982, 7.474], [0.311, 10.395, 2.388], [5.645, 5.194, 6.804]], "Zr": [[6.5, 2.828, 0.975], [1.038, 5.775, 10.665], [4.2, 4.819, 10.157], [4.094, 7.047, 1.669], [10.026, 4.328, 1.714], [5.028, 9.005, 5.547], [8.771, 1.657, 3.335], [0.272, 8.672, 8.977], [8.786, 4.683, 5.489]]}}, "structure_relaxed_by_dft": {"cubic_cell_side_angstrom": 11.042, "positions_angstrom": {"Hf": [[1.257, 1.29, 7.233], [9.713, 7.797, 1.079], [8.804, 4.721, 8.636], [2.765, 0.275, 4.517], [2.725, 9.762, 10.955], [2.87, 7.451, 7.807], [1.798, 2.278, 1.303]], "O": [[5.682, 10.56, 6.5], [2.405, 8.133, 9.725], [9.232, 9.795, 5.573], [10.137, 5.2, 6.958], [5.614, 1.37, 0.062], [8.661, 0.938, 10.669], [3.272, 7.654, 5.702], [10.26, 5.037, 3.64], [10.662, 4.695, 9.409], [3.934, 9.8, 4.169], [5.115, 6.84, 10.782], [4.554, 5.825, 8.216], [4.247, 4.494, 5.414], [1.404, 5.066, 4.558], [4.516, 8.65, 7.753], [8.674, 5.908, 1.168], [9.684, 9.894, 0.928], [9.672, 2.946, 4.86], [7.112, 1.852, 4.554], [1.171, 9.217, 1.189], [4.16, 1.716, 4.656], [6.495, 8.533, 4.2], [0.994, 10.377, 9.793], [7.225, 8.988, 7.793], [2.237, 4.698, 9.276], [9.557, 9.988, 9.279], [6.633, 10.126, 10.076], [1.806, 0.541, 2.634], [5.467, 1.049, 8.474], [5.663, 6.803, 5.805], [8.404, 3.237, 7.206], [2.322, 5.692, 6.773], [7.719, 3.257, 9.641], [10.688, 7.445, 10.463], [7.877, 6.166, 9.668], [2.583, 0.054, 6.463], [1.454, 8.779, 7.193], [9.816, 0.076, 3.268], [7.931, 0.678, 7.806], [5.888, 3.185, 6.732], [2.123, 3.111, 3.115], [3.91, 8.886, 1.263], [6.283, 6.747, 2.095], [7.448, 5.473, 7.195], [9.956, 8.364, 7.417], [0.203, 0.924, 0.814], [8.41, 6.491, 4.491], [0.958, 9.898, 4.274], [10.464, 8.276, 2.9], [7.399, 0.537, 1.922], [2.668, 1.821, 8.59], [4.037, 10.531, 9.561], [0.987, 3.332, 6.609], [0.923, 6.677, 8.516], [10.965, 1.785, 8.925], [0.201, 7.398, 5.247], [4.551, 6.247, 3.596], [8.385, 3.09, 1.839], [1.051, 1.505, 5.066], [10.904, 10.814, 7.117], [5.107, 3.286, 9.223], [6.095, 4.666, 0.316], [6.734, 4.657, 4.769], [2.232, 6.948, 3.203], [3.41, 3.13, 0.123], [2.826, 0.777, 0.253], [5.543, 3.147, 2.67], [10.757, 2.629, 2.704], [7.76, 8.334, 0.576], [0.636, 3.896, 0.593], [2.883, 5.844, 0.57], [0.134, 6.208, 1.55]], "Ta": [[5.565, 2.895, 4.522], [6.951, 6.519, 0.204], [0.047, 9.253, 5.85], [6.953, 2.318, 8.156], [6.621, 6.703, 4.01], [5.611, 10.119, 8.382], [3.093, 5.986, 4.855], [0.895, 4.838, 7.789], [10.504, 0.519, 10.134], [0.664, 3.194, 4.363], [7.818, 10.496, 0.457], [4.02, 1.581, 9.878], [0.366, 6.677, 3.535], [8.728, 9.981, 7.43], [0.307, 10.393, 2.382], [5.628, 5.171, 6.805]], "Zr": [[6.532, 2.795, 0.939], [1.068, 5.817, 10.651], [4.219, 4.823, 10.162], [4.091, 7.051, 1.696], [10.025, 4.335, 1.702], [5.017, 8.981, 5.542], [8.753, 1.667, 3.353], [0.24, 8.659, 8.925], [8.77, 4.684, 5.491]]}}, "run_times": ["melt and quench on the learned potential PET-MAD-S 1.6 (with VASP's single points, to correct its pressure), 6 runs (97 to 104 atoms): 4,210 to 5,833 s each on 4 vCPUs (Intel Xeon).", "r²SCAN+rVV10 relaxation in VASP, 6 runs (97 to 104 atoms): 394 to 1,494 s each on 16 vCPUs (AMD EPYC, Intel Xeon).", "r²SCAN response to a field in VASP, 4 runs (97 to 104 atoms): 1,413 to 1,830 s each on 16 vCPUs (AMD EPYC, Intel Xeon).", "r²SCAN+rVV10 force constants in VASP, 4 runs (97 to 104 atoms): 491 to 593 s each on 16 vCPUs (AMD EPYC).", "r²SCAN+rVV10 elastic constants in VASP, 6 runs (97 to 104 atoms): 742 to 1,166 s each on 16 vCPUs (AMD EPYC, Intel Xeon).", "HSE06 levels in VASP, 4 runs (97 to 104 atoms): 199 to 462 s each on 16 vCPUs (AMD EPYC, Intel Xeon).", "r²SCAN optical spectrum in VASP, 4 runs (97 to 104 atoms): 462 to 603 s each on 16 vCPUs (AMD EPYC, Intel Xeon)."]}